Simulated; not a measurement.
{"formula": "YCuP2", "space_group": "Fmm2", "property": "electric field gradients and quadrupole couplings", "method": {"name": "r²SCAN", "program": "dft", "known_error": "In our tests on 74 crystals, 83 quadrupole couplings of various elements lay typically 10% from the measured ones, and within 25% four times in five, though small ones can be far off."}, "notes": ["The gradients are for atoms at rest. Vzz is the tensor's principal value of largest size. A coupling is the size of eQVzz/h, for the isotope's tabulated quadrupole moment Q (Stone, IAEA, INDC(NDS)-0833, 2021). A site's number counts its element's sites in the structure's order."], "caution": "Some of these results are doubtful; see the notes after them.", "values": {"sites": {"Y": {"Vzz_1e21_V_per_m2": 2.61, "asymmetry": 0.36}, "Cu": {"Vzz_1e21_V_per_m2": 0.66, "asymmetry": 0.27, "Vzz_axis": "along b", "isotope": "63Cu", "quadrupole_coupling_size_MHz": 3.51, "highest_NQR_line_MHz": 1.78}, "P1": {"Vzz_1e21_V_per_m2": 1.14, "asymmetry": 0.34}, "P2": {"Vzz_1e21_V_per_m2": -12.2, "asymmetry": 0.19}}}, "structure": {"cell": {"a": 5.263, "b": 19.558, "c": 5.29}, "sites": [["Y", "8c", 0, 0.1171, 0], ["Cu", "8b", 0.25, 0.25, 0.2493], ["P", "8c", 0, 0.1737, 0.4998], ["P", "8d", 0.2137, 0, 0.2779]], "relaxed_in": "r²SCAN", "starting_structure": "a calculated one from the Alexandria database"}, "ground_state": {"method": "r²SCAN", "program": "dft", "energy_above_hull_meV_per_atom": 28, "magnetic_order": "none"}, "notes_on_the_results": {"notes": ["By Löwdin's projections, Cu's d orbitals hold 9.72 electrons, and dxy + dx²−y² − (dxz + dyz)/2 − dz² is +0.03, with z along the axis of Vzz. These counts move charge from anions to cations, so they compare only between sites with like neighbours, and to about 0.03 electron. A positive imbalance makes Vzz more positive, but uneven p orbitals, which aren't counted, often outweigh it.", "At Y, P1 and P2, a coarser mesh of k-points may change the gradient by up to a quarter, or by 0.04 × 10²¹ V/m² where it is small.", "The remaining notes are on the crystal's structure and ground state.", "Another structure of this formula, one built by analogy in space group Pnma, lies 16 meV per atom below the crystal."]}, "run_times": {"this_property": ["r²SCAN single point with electric field gradients, 2 runs (8 atoms): 17 s (1,600 k-points) and 31 s (3,125 k-points) on 16 vCPUs (AMD EPYC).", "r²SCAN single point (8 atoms, 675 k-points): 50 s on 4 vCPUs (AMD EPYC).", "Together these used 16 vCPU-minutes."]}}